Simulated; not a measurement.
{"reaction": "[Cu(C₂H₇NO)₂(H₂O)₂]²⁺ + e⁻ ⇌ [Cu(C₂H₇NO)₂]⁺ + 2 H₂O", "what": "Reduction of Cu(II) with 2 × ethanolamine, at a net charge of +2, to Cu(I), with no proton", "ligand": {"name": "ethanolamine", "as_a_neutral_molecule": "C₂H₇NO", "SMILES_without_its_movable_protons,_and_with_its_donors_numbered": "[NH2:1]CC[O-:2]"}, "about": "An equilibrium in water at 25 °C and infinite dilution, of the sort that decides what wet etches, cleans and polishes dissolve and keep in solution. A complex here has one central atom, and is given in its lowest form found, with whatever number of bound waters that has. Ions and ligands are crossed to fill series, so many of these species would really precipitate, polymerise or react further, or form too slowly to be seen, and none of that is considered.", "series": ["Reduction of M(II) with 2 × ethanolamine, at a net charge of +2, to M(I), with no proton", "Reduction of Cu(II) with 2 × L, at a net charge of +2, to Cu(I), with no proton", "Reduction of Cu(II) with n × ethanolamine, at a net charge of +2, to Cu(I), with no proton", "Reduction of Cu(II) with 2 × ethanolamine, at a net charge of q, to Cu(I), with no proton"], "method": {"solvent": "There are two models of the water, both inside a continuum. The fuller one gives each solute 12 explicit outer waters, beyond any that are bound to its centre. The other has no outer waters. The continuum has no hydrogen bonds, and hydrates small or highly charged ions too weakly, so without outer waters a reaction that neutralises charge is often too favourable by many powers of ten.", "structures": "The learned potential OrbMol-v2, with a cheap continuum and corrections from DFT, searched the number of bound waters, the donors, the protons' places, the shape and the conformation. The lowest forms were then relaxed in B3LYP-D4 by PySCF, in C-PCM water with SMD's radii, with def2-SVP on H to F, def2-TZVP on heavier atoms (less the main groups' f functions), and diffuse functions on N, chalcogens and halogens. They were ranked by their free energy in ωB97M-V, the main method, less 8 kJ/mol for each bound water, which is our estimate of its gain from outer waters. The lowest was given outer waters, as were any close second and any likely form with one or two more bound waters, which may last only among outer ones. The lowest of those was then taken, by that method and the potential's vibrations, or by DFT's own where those were in doubt. It's used in every method. The model with no outer waters uses the form from which that cluster was begun, which needn't be its own lowest. Except under its clusters, a species is described below as it is with no outer waters.", "outer_waters": "The learned potential searched about 250 arrangements of the outer waters on that form, and B3LYP-D4 relaxed the whole of the likeliest cluster in which the solute keeps its protons and ligands. Its vibrations are from one-sided differences of DFT's forces, less the potential's estimate of their anharmonic error. A solute X has the chemical potential of X(H₂O)₁₂, less that of (H₂O)₁₂ at a twelfth of the liquid's concentration. One minimum so stands for the liquid's many arrangements. Bound waters may come off as it relaxes, which leaves more than 12 outer ones, and those further ones are subtracted at water's own chemical potential. The solute's conformation isn't searched again among the waters, so it may keep an inner hydrogen bond that they would really open. A free ligand, or an ion with only water's ligands, usually has the mean of two or three independent searches. Any CCSD(T) value with outer waters is ωB97M-V's, plus what CCSD(T) changes in the reaction without them, in which each proton is for this counted as H₃O⁺ less H₂O. There is none if a species has another form among the waters.", "free_energies": "All methods share the terms for nuclear motion: a rigid rotor with B3LYP-D4's unscaled harmonic vibrations, from differences of its forces, with Grimme's free-rotor entropy for modes under about 100 cm⁻¹. Small imaginary wavenumbers, which waters' nearly free turns often give, count as real. The terms include the spin's multiplicity and the symmetry number, which for a complex and its clusters is that of its donors on the nearest ideal polyhedron, halved if it's chiral and its ligand isn't. A linear complex has the whole molecule's, if that is larger. Other forms, conformers and orbital degeneracy aren't counted. Solutes are at 1 mol/L, and water is the pure liquid.", "energies": "Final energies are single points by PySCF, in the def2-TZVPD basis with density fitting, in SMD's continuum of water at 25 °C, with SMD18's radii for Br and I and at least 2 Å for each metal. Elements past Kr have def2's scalar-relativistic core potentials, and there is no other relativity, no spin–orbit coupling and no counterpoise correction. The second continuum is C-PCM, with 1.2 times the van der Waals radii (1.32 Å for H, and at least 2.4 Å for metals) and no surface tensions. The values in a vacuum are on the same structures. There most ions with two or more negative charges don't bind their last electrons, which only the basis holds in. Open shells are unrestricted. Several fillings of the centre's open shell were tried where its levels lie close.", "water": "With outer waters, a water molecule's chemical potential is the step from (H₂O)₁₂ to (H₂O)₁₃, by the means of about 16 searches of each. Without them, it's that of one molecule in the continuum, at 55.34 mol/L.", "protons": "With outer waters, the proton's chemical potential is calculated, as the step from (H₂O)₁₂ to H⁺(H₂O)₁₂. Without them it isn't calculated: its hydration free energy is −1112.5 kJ/mol, which Tissandier and colleagues derived from measurements (as given by Kelly, Cramer and Truhlar, J. Phys. Chem. B 111, 408).", "electrons": "The electron is at the standard hydrogen electrode, with H₂ gas at 1 bar calculated in the same method.", "properties": "Charges, spins and Wiberg's bond orders are of ωB97M-V's orbitals in SMD, in intrinsic atomic orbitals that are built on the free atoms' Hartree–Fock orbitals. The frontier levels are that calculation's too, where the lowest empty one is often a diffuse state, and the dipole is about the centre of mass.", "tests": "Of 464 species that were searched again with twice the starts, 13 came out over 14 kJ/mol lower with outer waters, which is 2.5 powers of ten in a constant, and 13 as much higher. The largest fall was 25 kJ/mol. Of 925 searches of outer waters on ions that had several, 1 ended over 25 kJ/mol above their middle one, or the lower of two. Such a stray is left out, but wouldn't be noticed in a complex with a ligand, which nearly always has only one. In 189 reactions with no outer waters, ωB97M-V/def2-QZVPPD was 2.9 kJ/mol from the main method on average (4.2% of their free energies' mean size). In 189 reactions with no outer waters, ωB97M-V by Psi4 was 0.9 kJ/mol from the main method on average (1.3% of their free energies' mean size).", "runs": "The runs below include those on rival forms, whose warnings needn't apply to the forms that are used."}, "results": [{"model": "with 12 outer waters", "equation": "[Cu(C₂H₇NO)₂(H₂O)₂]²⁺ + e⁻ ⇌ [Cu(C₂H₇NO)₂]⁺ + 2 H₂O", "known_error": "Against 76 potentials that were measured, or follow from measured constants, ωB97M-V's values with 12 outer waters were 0.20 V off on average (34% of their mean size), with a mean error of +0.12. The other methods' average misses were: PBE0-D3(BJ) 0.19, r²SCAN-D4 0.31, CCSD(T) 0.08 (on 12). Between like-charged cases that differ only in the ion or the ligand, the 104 changes were off by 35% of their measured mean size, and 96% of the 83 of 0.2 V or more had the right sign. Within one oxidation state, the 46 changes were off by 14% of their measured mean size, and 100% of the 35 of 0.2 V or more had the right sign. The check of ωB97M-V, whose marks were 0.3 V, 50% and 85%, was passed. For the 13 with this case's charges, the mean error was +0.08, with a standard deviation of 0.17. For the 12 with this ion, the mean error was −0.09, with a standard deviation of 0.09. Too few have this ligand to give an error for those.", "scatter": "Independent searches of one solute's outer waters scatter by about 6 kJ/mol, which here is a standard deviation of about 0.08 in the value.", "standard potential against the hydrogen electrode, in V": {"ωB97M-V": -0.06, "PBE0-D3(BJ)": 0.06, "r²SCAN-D4": -0.16}, "agreement": "The 3 methods differ in sign, and span 0.22. They share the structures and the model of the water, whose errors aren't in that spread."}, {"model": "with no outer waters", "equation": "[Cu(C₂H₇NO)₂(H₂O)₂]²⁺ + e⁻ ⇌ [Cu(C₂H₇NO)₂]⁺ + 2 H₂O", "known_error": "Against 76 potentials that were measured, or follow from measured constants, ωB97M-V's values with no outer waters were 0.47 V off on average (83% of their mean size), with a mean error of +0.43. The other methods' average misses were: PBE0-D3(BJ) 0.36, r²SCAN-D4 0.27, LC-ωPBE-D3(BJ) 0.44, CCSD(T) 0.29 (on 12). Between like-charged cases that differ only in the ion or the ligand, the 104 changes were off by 29% of their measured mean size, and 99% of the 83 of 0.2 V or more had the right sign. Within one oxidation state, the 46 changes were off by 18% of their measured mean size, and 100% of the 35 of 0.2 V or more had the right sign. The check of ωB97M-V, whose marks were 0.3 V, 50% and 85%, was missed. For the 13 with this case's charges, the mean error was +0.54, with a standard deviation of 0.17. For the 12 with this ion, the mean error was +0.38, with a standard deviation of 0.18. Too few have this ligand to give an error for those.", "standard potential against the hydrogen electrode, in V": {"ωB97M-V": 0.5, "PBE0-D3(BJ)": 0.35, "r²SCAN-D4": 0.15, "LC-ωPBE-D3(BJ)": 0.53}, "agreement": "The 4 methods agree in sign, and span 0.38, or 76% of ωB97M-V's value. They share the structures and the model of the water, whose errors aren't in that spread.", "in_another_continuum": {"ωB97M-V in C-PCM": 0.57}}], "free_energy's_parts_kJ_per_mol, with H₂ as the reductant": {"ωB97M-V energy in a vacuum": 629.4, "ωB97M-V SMD solvation": 507.4, "the protons' cited hydration": -1112.5, "B3LYP-D4 nuclear motion, with spin and symmetry": -72.8, "total with no outer waters": -48.6, "ωB97M-V change to the model with outer waters": 54.1, "total with 12 outer waters": 5.5}, "species": [{"species": "[Cu(C₂H₇NO)₂(H₂O)₂]²⁺", "spin": "doublet", "spins_tried": ["doublet"], "ωB97M-V_⟨S²⟩": 0.752, "coordination_number": 6, "shape": "octahedral", "opposite_each_other": ["H₂O and alcohol OH of C₂H₇NO", "H₂O and alcohol OH of C₂H₇NO", "amine N of C₂H₇NO and amine N of C₂H₇NO"], "bonds_to_the_centre": [{"donor": "amine N of C₂H₇NO", "B3LYP-D4_lengths_Å": [1.994, 1.995], "ωB97M-V_bond_orders": [0.26, 0.26]}, {"donor": "alcohol OH of C₂H₇NO", "B3LYP-D4_lengths_Å": [2.216, 2.231], "ωB97M-V_bond_orders": [0.1, 0.1]}, {"donor": "H₂O", "B3LYP-D4_lengths_Å": [2.224, 2.241], "ωB97M-V_bond_orders": [0.1, 0.1]}], "ωB97M-V_charges_e": {"Cu": 1.38, "C₂H₇NO, on average": 0.25, "H₂O, on average": 0.06}, "ωB97M-V_spin_on_the_centre": 0.74, "the_ligands'_movable_protons_are_on": {"alcohol O, bound to the centre": 2}, "most_positive_proton": {"on": "O", "ωB97M-V_charge_e": 0.428, "B3LYP-D4_bond_length_Å": 0.971}, "ωB97M-V_levels_eV": {"highest filled": -10.274, "lowest empty": -0.677}, "ωB97M-V_dipole_D": 4.22, "ωB97M-V_SMD_solvation_energy_kJ_per_mol": -815.0, "B3LYP-D4_zero_point_energy_kJ_per_mol": 659.2, "symmetry_number": 1.0, "searched": {"relaxations by the learned potential": 440, "constitutions ranked by DFT": 64, "forms that DFT began to relax": 10}, "other_forms": [{"form": "[Cu(C₂H₇NO)₂(H₂O)₃]²⁺", "spin": "doublet", "shape": "octahedral", "donors": {"amine N of C₂H₇NO": 2, "alcohol OH of C₂H₇NO": 1, "H₂O": 3}, "the_ligands'_movable_protons_are_on": {"alcohol O": 1, "alcohol O, bound to the centre": 1}, "free_energy_above_it_with_no_outer_waters_kJ_per_mol": {"ωB97M-V": 14.9, "PBE0-D3(BJ)": 12.4, "r²SCAN-D4": 11.0, "LC-ωPBE-D3(BJ)": 18.5}}, {"form": "[Cu(C₂H₇NO)₂(H₂O)]²⁺", "spin": "doublet", "shape": "square pyramidal", "donors": {"amine N of C₂H₇NO": 2, "alcohol OH of C₂H₇NO": 2, "H₂O": 1}, "the_ligands'_movable_protons_are_on": {"alcohol O, bound to the centre": 2}, "free_energy_above_it_with_no_outer_waters_kJ_per_mol": {"ωB97M-V": 2.0, "PBE0-D3(BJ)": -1.0, "r²SCAN-D4": 2.0, "LC-ωPBE-D3(BJ)": -4.3}}], "B3LYP-D4_harmonic_wavenumbers_cm⁻¹": "45 52 56 60 75 88 98 99 126 145 155 162 225 241 243 251 259 311 328 390 392 402 411 457 470 493 512 526 534 658 684 877 879 893 894 1004 1007 1022 1023 1075 1077 1098 1100 1169 1172 1227 1230 1285 1285 1317 1319 1388 1388 1439 1440 1451 1452 1472 1473 1576 1578 1580 1581 3048 3050 3070 3071 3110 3112 3132 3133 3471 3472 3543 3544 3754 3755 3780 3782 3831 3831", "B3LYP-D4_atoms_Å": "Cu 0.000 0.000 0.000; N 1.612 -0.363 1.117; C 1.911 0.802 1.983; C 0.626 1.313 2.601; O -0.272 1.597 1.511; H 1.426 -1.194 1.686; H 2.419 -0.589 0.529; H 2.628 0.535 2.775; H 2.363 1.583 1.355; H 0.178 0.552 3.261; H 0.816 2.226 3.185; N -1.556 0.580 -1.105; C -1.216 1.799 -1.876; C 0.158 1.639 -2.495; O 1.068 1.350 -1.418; H -2.375 0.747 -0.515; H -1.804 -0.186 -1.737; H -1.961 1.992 -2.663; H -1.218 2.650 -1.181; H 0.166 0.809 -3.220; H 0.457 2.566 -3.009; O 0.358 -1.740 -1.337; O -1.228 -1.409 1.236; H -1.174 1.723 1.844; H 1.909 1.019 -1.772; H 0.995 -1.532 -2.040; H 0.742 -2.501 -0.873; H -1.766 -0.942 1.895; H -1.868 -1.909 0.704", "forms_compared_with_outer_waters": {"about": "Each is from its own search, and as DFT left it. Their free energies are by ωB97M-V and the learned potential's vibrations, and are unsure by about 10 kJ/mol. ", "forms": [{"form": "[Cu(C₂H₇NO)₂(H₂O)₂]²⁺", "spin": "doublet", "shape": "octahedral", "donors": {"amine N of C₂H₇NO": 2, "alcohol OH of C₂H₇NO": 2, "H₂O": 2}, "the_ligands'_movable_protons_are_on": {"alcohol O, bound to the centre": 2}, "free_energy_kJ_per_mol": 0}, {"form": "[Cu(C₂H₇NO)₂(H₂O)₃]²⁺", "spin": "doublet", "shape": "octahedral", "donors": {"amine N of C₂H₇NO": 2, "alcohol OH of C₂H₇NO": 1, "H₂O": 3}, "the_ligands'_movable_protons_are_on": {"alcohol O": 1, "alcohol O, bound to the centre": 1}, "free_energy_kJ_per_mol": 14}]}, "its_clusters_with_outer_waters": [{"hydrogen_bonds_given_to_the_outer_waters": 9, "hydrogen_bonds_taken_from_them": 2, "ωB97M-V_charge_on_them_e": 0.38, "B3LYP-D4_bonds_to_the_centre_Å": {"amine N of C₂H₇NO": [2.004, 2.015], "alcohol OH of C₂H₇NO": [2.09, 2.44], "H₂O": [2.122, 2.341]}, "ωB97M-V_chemical_potential_less_that_with_no_outer_waters_kJ_per_mol": -21.8}], "the_first_cluster's_B3LYP-D4_atoms_Å": "Cu 0.000 0.000 0.000; N 1.522 -0.753 1.065; C 2.088 0.257 1.986; C 0.985 0.960 2.755; O 0.117 1.614 1.826; H 1.188 -1.560 1.597; H 2.263 -1.104 0.453; H 2.790 -0.211 2.694; H 2.650 0.988 1.386; H 0.413 0.229 3.351; H 1.432 1.693 3.448; N -1.413 1.025 -1.007; C -0.793 2.181 -1.694; C 0.558 1.758 -2.237; O 1.282 1.202 -1.132; H -2.156 1.332 -0.376; H -1.853 0.400 -1.688; H -1.434 2.558 -2.505; H -0.660 2.985 -0.955; H 0.442 0.999 -3.029; H 1.100 2.622 -2.650; O -0.028 -1.765 -1.537; O -1.444 -1.018 1.175; H -0.800 1.599 2.177; H 2.153 0.805 -1.428; H 0.712 -1.712 -2.188; H 0.104 -2.624 -1.070; H -1.781 -0.364 1.835; H -2.251 -1.245 0.628; O 2.945 -3.724 -1.420; H 2.115 -3.907 -0.927; H 2.662 -3.143 -2.159; O -2.456 1.094 2.594; H -2.827 1.076 3.489; H -3.224 1.165 1.969; O -2.423 -1.467 -2.729; H -1.519 -1.690 -2.382; H -2.635 -2.147 -3.386; O -4.442 0.991 0.759; H -4.203 0.155 0.288; H -4.493 1.672 0.072; O 4.268 -1.764 -0.081; H 3.864 -2.556 -0.524; H 5.202 -1.982 0.055; O 2.121 -1.736 -3.229; H 2.701 -0.995 -2.920; H 2.074 -1.671 -4.194; O -0.237 -3.196 2.274; H -0.797 -3.739 2.849; H -0.804 -2.444 1.972; O 5.562 1.783 -2.765; H 5.634 1.827 -3.732; H 5.436 2.705 -2.489; O -5.209 -3.567 0.356; H -5.034 -4.362 -0.172; H -6.155 -3.393 0.225; O 3.551 0.125 -1.900; H 3.931 -0.488 -1.220; H 4.278 0.718 -2.208; O -3.629 -1.407 -0.293; H -3.312 -1.488 -1.227; H -4.197 -2.192 -0.109; O 0.473 -4.097 -0.173; H -0.030 -4.890 -0.412; H 0.215 -3.878 0.760"}, {"species": "[Cu(C₂H₇NO)₂]⁺", "spin": "singlet", "coordination_number": 2, "shape": "linear", "bonds_to_the_centre": [{"donor": "amine N of C₂H₇NO", "B3LYP-D4_lengths_Å": [1.938, 1.941], "ωB97M-V_bond_orders": [0.27, 0.26]}], "ωB97M-V_charges_e": {"Cu": 0.66, "C₂H₇NO, on average": 0.17}, "the_ligands'_movable_protons_are_on": {"alcohol O": 2}, "most_positive_proton": {"on": "O", "ωB97M-V_charge_e": 0.419, "B3LYP-D4_bond_length_Å": 0.969}, "ωB97M-V_levels_eV": {"highest filled": -8.888, "lowest empty": 0.822}, "ωB97M-V_dipole_D": 5.83, "ωB97M-V_SMD_solvation_energy_kJ_per_mol": -246.1, "B3LYP-D4_zero_point_energy_kJ_per_mol": 530.6, "symmetry_number": 2, "searched": {"relaxations by the learned potential": 440, "constitutions ranked by DFT": 43, "forms that DFT began to relax": 10}, "B3LYP-D4_harmonic_wavenumbers_cm⁻¹": "55 62 67 89 114 132 203 223 232 242 320 334 429 482 488 504 626 646 672 859 872 885 892 1018 1019 1036 1040 1083 1094 1122 1140 1169 1190 1234 1292 1295 1327 1330 1389 1398 1409 1423 1447 1448 1455 1458 1470 1579 1581 3029 3032 3048 3059 3088 3093 3115 3121 3457 3459 3505 3518 3520 3795", "B3LYP-D4_atoms_Å": "Cu 0.000 0.000 0.000; N -1.880 0.145 -0.447; C -2.831 -0.612 0.409; C -2.710 -0.257 1.884; O -1.482 -0.683 2.467; H -2.006 -0.150 -1.420; H -2.139 1.137 -0.434; H -2.636 -1.686 0.268; H -3.866 -0.409 0.087; H -2.841 0.831 2.022; H -3.532 -0.760 2.418; N 1.881 -0.179 0.443; C 2.195 0.000 1.884; C 1.722 1.341 2.407; O 0.296 1.418 2.298; H 2.431 0.489 -0.108; H 2.206 -1.104 0.145; H 1.711 -0.814 2.443; H 3.282 -0.072 2.052; H 2.032 1.441 3.461; H 2.183 2.161 1.830; H -0.007 2.302 2.552; H -0.846 0.064 2.478", "its_clusters_with_outer_waters": [{"hydrogen_bonds_given_to_the_outer_waters": 3, "hydrogen_bonds_taken_from_them": 3, "ωB97M-V_charge_on_them_e": -0.01, "B3LYP-D4_bonds_to_the_centre_Å": {"amine N of C₂H₇NO": [1.934, 1.936]}, "ωB97M-V_chemical_potential_less_that_with_no_outer_waters_kJ_per_mol": 7.1}], "the_first_cluster's_B3LYP-D4_atoms_Å": "Cu 0.000 0.000 0.000; N -1.813 -0.143 -0.664; C -2.898 -0.449 0.299; C -2.894 0.472 1.510; O -1.741 0.281 2.333; H -1.788 -0.885 -1.375; H -2.036 0.724 -1.162; H -2.779 -1.491 0.627; H -3.879 -0.363 -0.198; H -2.952 1.526 1.194; H -3.782 0.250 2.120; N 1.819 0.152 0.638; C 1.970 0.756 1.983; C 1.434 2.175 2.060; O 0.027 2.234 1.815; H 2.394 0.669 -0.035; H 2.206 -0.801 0.674; H 1.436 0.119 2.701; H 3.032 0.775 2.277; H 1.633 2.567 3.070; H 1.953 2.823 1.335; H -0.167 2.713 0.957; H -1.053 0.964 2.132; O -0.691 2.325 -2.787; H -1.578 2.092 -3.102; H -0.220 1.477 -2.744; O -1.140 -2.706 -2.080; H -0.434 -2.574 -2.732; H -1.699 -3.402 -2.463; O 1.290 -2.496 3.896; H 1.811 -2.436 3.066; H 1.301 -1.608 4.322; O -0.054 -3.508 0.414; H -0.576 -3.098 1.143; H -0.443 -3.182 -0.426; O 2.382 -2.666 1.302; H 3.060 -3.340 1.150; H 1.551 -3.022 0.894; O -0.612 3.622 -0.321; H -0.709 3.138 -1.172; H -1.520 3.872 -0.030; O -2.634 -2.498 5.050; H -2.187 -2.564 4.170; H -3.578 -2.611 4.863; O -1.787 0.185 5.085; H -1.844 0.303 4.109; H -2.142 -0.722 5.221; O 0.942 -0.129 5.325; H -0.037 0.015 5.255; H 1.337 0.679 4.964; O -1.164 -2.408 2.714; H -0.284 -2.460 3.171; H -1.294 -1.448 2.537; O -1.801 3.627 3.326; H -2.292 2.978 3.852; H -1.081 3.108 2.894; O -2.995 4.328 0.920; H -2.670 4.076 1.818; H -3.724 3.714 0.739"}], "run_times": ["a search by a learned potential (OrbMol-v2, with a cheap continuum), with single points and forces by B3LYP-D4 in C-PCM water in PySCF, 4 runs (29 to 35 atoms): 289 to 1,281 s each on 16 vCPUs (AMD EPYC, Intel Xeon).", "relaxation of the likeliest forms by B3LYP-D4 in C-PCM water, in PySCF, 2 runs (29 to 35 atoms): 244 to 994 s each on 16 vCPUs (AMD EPYC).", "a search by a learned potential (OrbMol-v2, with a cheap continuum), with single points by B3LYP-D4 in C-PCM water in PySCF (3 atoms): 18 s on 8 vCPUs (AMD EPYC).", "relaxation of the likeliest forms by B3LYP-D4 in C-PCM water, in PySCF (3 atoms): 17 s on 4 vCPUs (AMD EPYC).", "vibrations by B3LYP-D4 in C-PCM water, in PySCF, 2 runs (2 to 3 atoms): 5 to 7 s each on 4 vCPUs (AMD EPYC).", "def2-TZVPD single points in PySCF, in four functionals in SMD water, and in ωB97M-V also in C-PCM and a vacuum, 8 runs (2 to 29 atoms): 5 to 1,930 s each on 4 vCPUs (AMD EPYC).", "def2-TZVPD single points in PySCF, in four functionals in SMD water, and in ωB97M-V also in C-PCM and a vacuum, 2 runs (32 to 35 atoms): 981 to 1,623 s each on 8 vCPUs (AMD EPYC, Intel Xeon).", "vibrations by B3LYP-D4 in C-PCM water, in PySCF, 3 runs (23 to 29 atoms): 344 to 1,632 s each on 16 vCPUs (AMD EPYC, Intel Xeon).", "vibrations by B3LYP-D4 in C-PCM water, in PySCF (32 atoms): 845 s on 32 vCPUs (AMD EPYC).", "a search of outer waters by a learned potential (OrbMol-v2, with a cheap continuum), 4 runs (59 to 68 atoms): 934 to 1,918 s each on 32 vCPUs (AMD EPYC, Intel Xeon).", "relaxation with outer waters by B3LYP-D4 in C-PCM water, in PySCF, 2 runs (65 to 68 atoms): 1,765 to 1,881 s each on 32 vCPUs (AMD EPYC).", "def2-TZVPD single points in PySCF, in three functionals in SMD water, 4 runs (59 to 68 atoms): 882 to 2,049 s each on 32 vCPUs (AMD EPYC, Intel Xeon).", "vibrations with outer waters by B3LYP-D4 in C-PCM water, in PySCF, 8 runs (59 to 65 atoms): 1,730 to 2,990 s each on 32 vCPUs (AMD EPYC, Intel Xeon).", "relaxation of the likeliest forms by B3LYP-D4 in C-PCM water, in PySCF, 2 runs (26 to 29 atoms): 182 to 833 s each on 8 vCPUs (AMD EPYC, Intel Xeon).", "a search for forms with more bound waters by a learned potential (OrbMol-v2, with a cheap continuum), with single points by B3LYP-D4 in C-PCM water in PySCF (29 atoms): 138 s on 8 vCPUs (AMD EPYC).", "relaxation with outer waters by B3LYP-D4 in C-PCM water, in PySCF, 2 runs (59 to 62 atoms): 1,127 to 1,324 s each on 16 vCPUs (AMD EPYC).", "relaxation by B3LYP-D4 in C-PCM water, in PySCF (2 atoms): 17 s on 4 vCPUs (AMD EPYC)."]}